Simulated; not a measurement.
{"formula": "Sc2MgGa", "space_group": "P4/mmm", "property": "magnetic moments under pressure", "method": {"name": "r²SCAN, from cells of slightly less and more volume with the shape and atoms relaxed, at 0 K", "program": "dft", "known_error": "In our tests of r²SCAN on three strongly magnetic metals, the net moment's fall with pressure was within 12% of the measured one in two of them, but three times too small in YFe₂, and in 29 crystals whose d ln m/d ln V was 1 or more, another meta-GGA found no magnetic order in half, and typically differed by a factor of two in the rest."}, "caution": "The crystal's structure or ground state is in some doubt; see the notes after the results.", "structure": {"cell": {"a": 4.543, "c": 3.955}, "sites": [["Sc", "2e", 0, 0.5, 0.5], ["Mg", "1a", 0, 0, 0], ["Ga", "1c", 0.5, 0.5, 0]], "relaxed_in": "r²SCAN", "starting_structure": "a calculated one from the Alexandria database"}, "values": {"log_moment_slope_with_log_volume": 1.31, "hydrostatic_bulk_modulus_GPa": 66.1}, "ground_state": {"method": "r²SCAN", "program": "dft", "energy_above_hull_meV_per_atom": 52, "magnetic_order": "antiferromagnetic", "kind_of_order_is_decided_in_this_method": false}, "notes_on_the_results": {"notes": ["With 2% less and more volume (steps of 0.02 in ln V), and the shape and atoms relaxed, in the same magnetic order, the pressure changes by +1.37 and −1.27 GPa, which is a bulk modulus of 66.1 GPa. Each 1% of volume changes a by 0.36% and c by 0.28%.", "The integral of the spin density's size, which is 0.19 μB per atom, changes by −2.53% when squeezed and by +2.72% when stretched, so d ln m/d ln V is 1.31.", "The remaining notes are on the crystal's structure and ground state.", "The magnetic order is undecided, since the lowest states are too close to rank with confidence. DFT often gives a metal weak moments that the real one lacks, so this one's may not be real."]}, "run_times": {"this_property": ["r²SCAN relaxation in a fixed cell, 7 runs (8 atoms, 512 k-points, spin-polarised, 1 step): 7 to 11 s each on 16 vCPUs (Intel Xeon), summing to 66 s."]}}